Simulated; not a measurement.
{"step": "Ir(C2H4)2(acac)* → Ir(CH3C(O)CC(CH3)O)(C2H4)2* + H*", "covered_by": "O*, 14 in the cell, or 7.7 a nm²", "abbreviations": {"acac": "acetylacetonate, C5H7O2"}, "face": "Ir(211)", "about": "Part of a network of reactions for the thermal atomic layer deposition of Ir on itself. The slab was cut from the crystal at rev-vdW-DF2's lattice (a = 3.859 Å), and is 8.5 Å thick, with its lowest 50% of atoms held. It has (111) terraces three atoms wide, between (100) steps. In rev-vdW-DF2's tests of this slab with Cl, CO and an adatom, a finer k-mesh than the energies' moved an energy of adsorption by up to 0.008 eV (0.4%), a wider cell (where the site was the same) by 0.009 eV (0.5%), and more held layers by 0.02 eV (1.2%), where the percentages are of those energies' mean size.", "method": "Plane-wave PAW DFT in our DFT code. rev-vdW-DF2 made the structures and vibrations, from starts that learned potentials proposed, and r²SCAN+rVV10, optB88-vdW and RPBE are single points on those structures. optB88-vdW is close kin to rev-vdW-DF2, so their agreement shows little. RPBE has no dispersion, so it binds large fragments too weakly, to the slab and to each other. A star marks what is adsorbed. Energies are electronic, with no zero-point energy unless they say so. PET-MAD ran with D3 dispersion. The slab is Ir120, with its lowest 60 atoms held, in a cell of 1.82 nm² by 27.5 Å, with a dipole correction. Its k-mesh is 2×2 shifted for structures and 2×2 shifted for energies, which are extrapolated from a Gaussian smearing of 0.2 eV. Each energy had a search for lower electronic states. rev-vdW-DF2's also tested for a magnet, and the other methods have spin only where it found one. In a bond or a structure the slab's atoms are marked (s) and the layer's (l), and z is from the slab's highest atom under the layer alone. Atoms count as bonded within 1.22 times the sum of their covalent radii plus 0.1 Å, and hollows of different stacking aren't told apart. Wavenumbers are with the slab held still, so by the reduced mass the stretch of a bond to one of its atoms is too low, by up to about half where that atom is much the lighter. The layer is held still too, so the stretch of a heavy atom's bond to one of its light atoms can be several times too low. The layer's copies are spectators, and whatever the equation names is added to them. Every structure has that same count, which stay whole on the slab but are arranged anew, and its energy is taken against the layer alone, as its own search arranged it, which needn't be the lowest way. What is added can squeeze the spectators into the rest of a small cell, which can cost more than on a wide face at this coverage. Only a metal atom that is added, bare or in a complex, may bond to spectators, and not if one of its ligands is their like. Any other bond to one counts as another species, and so as another step. Whether such a layer would form, or last at a process's temperature, isn't tested here. Each reactant and product is at its lowest found, in a cell of its own with the whole layer. But Ir(C2H4)2(acac)* was sought by landing the free molecule, so a lower form may lie behind a barrier. A path may pass through such a form, and the values still count from the given one.", "the_layer_alone_in_rev-vdW-DF2": {"copies_by_their_bonds": {"O to 2 Ir": 10, "O to 3 Ir": 4}}, "search": "The learned potential PET-MAD began 18 scans and 40 guesses with the bonds half made, tried tops in 80 further arrangements of the spectators, and refined the lowest. DFT tried 2 of its lowest paths, and a lower one may exist. Moves between sites, of the spectators too, are taken to be faster than the step.", "known_errors": ["Against 15 barriers of small molecules on Ru, Rh, Ir and NiAl, derived from measurements (three are those of functionals that match molecular beams, one of them RPBE), the mean absolute error was 0.41 eV (46% of the mean size) in rev-vdW-DF2, 0.50 (55%) in r²SCAN+rVV10, 0.35 (39%) in optB88-vdW and 0.16 (18%) in RPBE. On average rev-vdW-DF2 put the 7 from the gas 0.56 eV (77%) too low, the 5 splittings on the surface 0.29 eV (31%) too low and the 3 recombinations 0.28 eV (22%) too high. In rev-vdW-DF2, 29 differences between them of over 0.2 eV (0.87 on average) were 58% off, and 86% had the right sign. So rev-vdW-DF2 missed our pass mark (0.2 eV and 25%, with differences under 50% off and 85% right in sign). RPBE met it. Trends between faces are barely tested. No measured case had a halogen, a precursor or a large ligand, or was on Mo or a silicide.", "In all 26 whole reactions that were checked against tabulated enthalpies (of metal halides, carbonyls and RuO₄), all four methods put the way from the gaseous precursor to the film too far uphill, by a mean 1.6 to 1.9 eV a molecule (47% to 57% of the mean size). Their spread doesn't show this error, and how it's shared among the steps is unknown.", "That check is of clean faces. Among spectators only two values were checked, water's binding among O on Ru and CO's barrier to burning among O on Rh (with 0.44 of a layer, against the measured 0.5), and the mean absolute error was 0.18 eV (20% of the mean size) in rev-vdW-DF2, 0.33 (37%) in r²SCAN+rVV10, 0.18 (21%) in optB88-vdW and 0.27 (30%) in RPBE. These are too few for a pass.", "A lower arrangement may exist. A fragment that is no step's reactant has seldom had such a start.", "Of 161 random states and tops on covered faces, a search twice as long from another seed found one lower by over 0.1 eV for 29 (18%), by 1.12 eV at most, and only a higher one for 25. It found one for 1 of the 2 that had none.", "In 14 random cases with no spin in the narrower cells, VASP's r²SCAN+rVV10 gave the saddles' heights over their two ends within 0.008 eV of this program's on average (1.0% of their mean size), and 0.04 eV at worst."], "outcome": "The top is a saddle that was converged on DFT's forces, with a negative curvature along its mode. DFT relaxations from its two sides gave the structures before and after it. Those could stop at 0.05 eV/Å, so either may be a shelf and no true minimum.", "top_above_the_reactants_eV": {"covered": {"rev-vdW-DF2": 1.59, "r²SCAN+rVV10": 1.49, "optB88-vdW": 1.82, "RPBE": 2.41, "range": "0.92 eV, 50% of their mean size (0.33 eV without RPBE)"}, "clean": {"rev-vdW-DF2": 0.83, "r²SCAN+rVV10": 0.93, "optB88-vdW": 0.8, "RPBE": 0.57}}, "top_above_the_free_molecule_eV": {"covered": {"rev-vdW-DF2": -0.58, "r²SCAN+rVV10": -1.23, "optB88-vdW": -0.61, "RPBE": 2.53, "range": "3.76 eV, 304% of their mean size (0.65 eV without RPBE)", "signs": "differ, but only by RPBE's"}, "clean": {"rev-vdW-DF2": -2.37, "r²SCAN+rVV10": -2.98, "optB88-vdW": -2.3, "RPBE": 0.11}}, "rise_of_the_top_from_the_clean_face_eV": {"rev-vdW-DF2": 1.79, "r²SCAN+rVV10": 1.75, "optB88-vdW": 1.69, "RPBE": 2.42, "range": "0.73 eV, 38% of their mean size (0.10 eV without RPBE)", "signs": "agree"}, "entrance": "PET-MAD pressed the molecule through the layer onto the slab and lifted it off in several ways, and DFT relaxed only the highest point of the lowest one or two, with the height of its centre held and springs that keep its bonds from stretching far, which can raise it. A point whose layer then moved by over 0.8 Å is passed over, so the easiest way in may be lower. It lay 3.6 Å from the slab, and at -0.93 eV against the free molecule in rev-vdW-DF2. So no clear barrier over the gas was seen, but the potential may hide one further in. The layer moved by up to 0.4 Å in that relaxation, so a point further in may lie higher.", "rates": {"about": "By transition-state theory, at kT/h over the highest in free energy of the top and the two sides, with no tunnelling, diffusion or count of equivalent paths. Where two fragments meet, a constant is per site, and is to be multiplied by both coverages. The adsorbate's atoms vibrate harmonically on a rigid slab, with imaginary modes and those under 50 cm⁻¹ raised to that, which understates the entropy of what is loosely bound. They leave out the layer's own vibrations and the entropy of its arrangements. The products apart have no energy here, so no rise to them is counted.", "°C": [200, 300, 400], "forward": {"rev-vdW-DF2_zero_point_change_to_the_top_eV": -0.18, "rev-vdW-DF2_prefactor_over_the_top_at_300_°C_per_s": "3.4e+11", "log10_rate_constant_per_s": {"rev-vdW-DF2": [-3.5, -0.8, 1.1], "r²SCAN+rVV10": [-2.5, 0.0, 1.8], "optB88-vdW": [-6.0, -2.9, -0.7], "RPBE": [-12.3, -8.1, -5.1], "range": [9.8, 8.1, 6.9], "range_without_RPBE": [3.5, 2.9, 2.5]}}, "from_the_gas": {"about": "Of an ideal gas that is trapped at every collision, and then either leaves or takes this step, on 15 sites a nm². It assumes a free way to where the path begins, which may be a ready hole in the layer, so the real chance may be orders of magnitude lower.", "collisions_per_site_and_s_at_10_Pa": [4300.0, 3900.0, 3600.0], "log10_chance_per_collision_if_the_way_in_is_free": {"rev-vdW-DF2": [-0.5, -1.5, -2.2], "r²SCAN+rVV10": [0.0, 0.0, 0.0], "optB88-vdW": [-0.3, -1.2, -2.0], "RPBE": [-33.5, -28.8, -25.5], "range": [33.5, 28.8, 25.5], "range_without_RPBE": [0.5, 1.5, 2.2]}}}, "in_rev-vdW-DF2": {"apart": {"Ir(C2H4)2(acac)*": "Ir to 1 Ir; Ir to a spectator's O"}, "along_the_path": {"before": {"eV_against_the_top_on_the_structures_mesh": -1.16, "parting_C20–H21_Å": 1.1, "bonded": "Ir to 1 Ir; C to 1 Ir; Ir to a spectator's O"}, "top": {"eV_against_the_top_on_the_structures_mesh": 0.0, "parting_C20–H21_Å": 1.56, "bonded": "Ir to 1 Ir; C to 1 Ir; C to 2 Ir; H to 1 Ir; Ir to a spectator's O"}, "after": {"eV_against_the_top_on_the_structures_mesh": -0.39, "parting_C20–H21_Å": 2.42, "bonded": "Ir to 1 Ir; C to 1 Ir; C to 2 Ir; H to 1 Ir; Ir to a spectator's O"}}, "at_the_top": {"bonds_to_the_slab_Å": {"Ir1–Ir(s)": [2.71], "C18–Ir(s)": [2.25], "C20–Ir(s)": [2.12, 2.23], "H21–Ir(s)": [1.66]}, "own_bonds_Å": {"Ir1–C2": 2.13, "Ir1–C5": 2.14, "C2–C5": 1.42, "Ir1–C8": 2.13, "Ir1–C11": 2.16, "C8–C11": 1.41, "C14–C18": 1.51, "Ir1–O19": 2.02, "C18–O19": 1.33, "C18–C20": 1.51, "C20–C22": 1.52, "C22–C23": 1.49, "Ir1–O27": 2.31, "C22–O27": 1.25}, "bader_charge_e": 0.59, "bader_charges_e": {"Ir1": 0.97, "C2": -0.1, "C5": -0.07, "C8": -0.09, "C11": -0.07, "C14": 0.03, "C18": 0.56, "O19": -1.0, "C20": -0.21, "C22": 0.91, "C23": 0.01, "O27": -1.06}, "work_function_eV": {"the_layer_alone": 6.82, "with_it": 5.45}, "wavenumbers_cm-1": "832i 54 63 72 100 122 126 131 142 159 165 173 182 204 214 235 246 266 288 313 366 387 406 416 454 516 522 529 570 612 635 670 755 774 809 813 815 857 931 947 953 960 973 989 992 998 1007 1025 1137 1152 1182 1185 1195 1203 1219 1334 1342 1388 1405 1409 1417 1425 1428 1474 1486 1518 1955 2916 2927 3010 3020 3022 3025 3029 3041 3066 3097 3099 3100 3119 3125", "to_the_nearest_spectators_Å": ["Ir1–O(l) 2.04", "H15–O(l) 2.25", "H17–O(l) 2.25"], "structure_Å": "Ir1 0.00 0.00 2.57; C2 -0.67 -1.04 4.30; H3 -1.68 -0.72 4.56; H4 0.05 -0.98 5.13; C5 -0.47 -1.97 3.26; H6 0.39 -2.65 3.27; H7 -1.33 -2.33 2.68; C8 1.75 0.66 3.59; H9 2.04 1.63 3.16; H10 1.60 0.65 4.67; C11 2.07 -0.53 2.90; H12 2.61 -0.49 1.95; H13 2.17 -1.47 3.44; C14 -4.03 0.73 1.93; H15 -4.72 1.44 1.47; H16 -3.93 0.98 3.00; H17 -4.42 -0.29 1.87; C18 -2.64 0.79 1.34; O19 -1.91 -0.17 1.91; C20 -2.08 2.19 1.20; H21 -3.35 3.04 0.92; C22 -1.66 2.71 2.56; C23 -2.30 3.93 3.15; H24 -1.70 4.29 4.00; H25 -3.30 3.64 3.50; H26 -2.43 4.72 2.40; O27 -0.92 2.00 3.28; Ir(s) 0.30 -0.52 -0.08; Ir(s) -2.27 0.47 -0.85; Ir(s) -2.83 3.19 -0.64; Ir(s) -0.37 2.35 -0.06; O(l) 0.78 1.06 1.01; O(l) -6.78 2.34 1.29; O(l) -6.61 -0.40 1.38"}}, "notes": ["In RPBE the reactant lies above the free molecule at this structure, so barriers and rates from that state mean little there."], "doubts": ["Some of these results are doubtful; see the notes after them."], "notes_on_the_results": {"doubts": ["On PET-MAD 16 of 112 starts of Ir(C2H4)2(acac)* on the clean face broke up, so it may split as it lands. Its state is only the lowest that stayed whole."]}, "run_times": ["a search for a fragment's layers with the learned potential PET-MAD (158 atoms): 4,424 s on 16 vCPUs (AMD EPYC).", "anneals by molecular dynamics, and relaxations with a learned potential, and not DFT (134 atoms): 85 s on one shared H100.", "relaxations with a learned potential, and not DFT (134 atoms): 1 s on one shared H100.", "rev-vdW-DF2 relaxation of a slab in our DFT code, 4 runs (134 atoms): 183 to 268 s each on 16 vCPUs (AMD EPYC, Intel Xeon).", "rev-vdW-DF2 single point on a slab in our DFT code, with a search for lower electronic states, 4 runs (134 to 161 atoms): 111 to 935 s each on 16 vCPUs (AMD EPYC, Intel Xeon).", "a search for a fragment's poses with the learned potential PET-MAD (147 atoms): 2,318 s on 16 vCPUs (AMD EPYC).", "a search for a step's saddles with the learned potential PET-MAD, 2 runs (147 to 161 atoms): 3,023 to 4,151 s each on 16 vCPUs (Intel Xeon).", "a search for a fragment's poses among spectators with the learned potential PET-MAD (161 atoms): 1,861 s on 16 vCPUs (AMD EPYC).", "rev-vdW-DF2 search for a saddle and its ends in our DFT code, with the learned potential PET-MAD choosing the steps (161 atoms): 3,943 s on 16 vCPUs (Intel Xeon).", "r²SCAN+rVV10 single point on a slab in our DFT code, with a search for lower electronic states, 2 runs (134 to 161 atoms): 453 to 823 s each on 16 vCPUs (Intel Xeon).", "optB88-vdW single point on a slab in our DFT code, with a search for lower electronic states, 2 runs (134 to 161 atoms): 102 to 332 s each on 16 vCPUs (AMD EPYC, Intel Xeon).", "RPBE single point on a slab in our DFT code, with a search for lower electronic states, 2 runs (134 to 161 atoms): 136 to 224 s each on 16 vCPUs (Intel Xeon).", "rev-vdW-DF2 force constants of an adsorbate by finite differences in our DFT code, 5 runs (161 atoms): 1,935 to 3,900 s each on 16 vCPUs (AMD EPYC, Intel Xeon)."]}